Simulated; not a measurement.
{"formula": "Ba2MgWO6", "space_group": "Fm-3m", "property": "point defect", "of": {"defect": "interstitial H"}, "method": {"name": "HSE06 supercell at one k-point, with the atoms held where r²SCAN left them after a search in PBEsol, and corrected for its size", "program": "VASP 6.6.1, with our DFT code for the band gap and the permittivities, and pydefect 0.10.1 for the correction", "known_error": "This sort of defect wasn't checked systematically, but donors' levels deeper than 0.1 eV were 0.3 eV from measured ones on average, and anion vacancies' 0.5 eV."}, "notes": ["Charges from +1 to −1 were calculated, in a supercell of 60 atoms whose images lie 9.9 Å apart. There, at one mean-value k-point, away from Γ, VASP relaxed nine defect structures with PBEsol, and then, with r²SCAN, the best at each charge that the defect held. A relaxation stops, often at its first step in the second functional, once it is predicted to gain under 4 meV more in the first or 8 meV in the second, and that gain is counted. One that runs out of steps may have up to 50 meV left. The size correction (after Kumagai and Oba) uses a static permittivity of 21.", "Only its likeliest places were calculated, so a lower one may have been missed. Only the nearest neighbours are listed, so longer bonds may be left out.", "In such a compound of W, HSE06's gap may be too wide as well as too narrow, and the levels' depths err with it.", "The remaining notes are on the crystal's structure and ground state.", "In a wide-gap oxide of Ti, V, Nb, Ta, Mo or W, the gap in r²SCAN is typically 0 to 15% below the measured edge of absorption, by our tests."], "structure": {"cell": {"a": 8.113}, "sites": [["Ba", "8c", 0.25, 0.25, 0.25], ["Mg", "4a", 0, 0, 0], ["W", "4b", 0.5, 0.5, 0.5], ["O", "24e", 0.262, 0, 0]], "relaxed_in": "r²SCAN", "starting_structure": "a measured one from the Crystallography Open Database"}, "values": {"host_band_gap_eV": 4.32, "stable_charges": [1, 0], "further_charges_may_be_stable": true, "transition_levels": [{"charges": "+1/0", "above_valence_band_eV": 3.75, "below_conduction_band_eV": 0.57}]}, "ground_state": {"method": "r²SCAN", "program": "our DFT code", "energy_above_hull_meV_per_atom": 0, "magnetic_order": "none"}, "notes_on_the_results": {"notes": ["VASP then ran HSE06 on three of the defect's structures and on the perfect cell, with the atoms held. Those are the states that were stable in r²SCAN or might become so, and the hybrid hasn't tested any other charge. The valence-band top is the perfect cell's highest level, moved by r²SCAN's step from its k-point to the true top, and the gap of 4.3 eV is HSE06's by our DFT code. These values leave out spin–orbit coupling, which narrows the ground state's gap by 0.03 eV.", "As the Fermi level rises through the gap, the defect's charge goes from +1 to 0. (+1/0) lies 3.75 eV above the valence-band top and 0.57 eV below the conduction-band bottom. No negative state was found to be stable in the gap (but no starting structure put a second electron into the first one's distortion).", "Counting from the valence-band top, the study from r²SCAN's energies, in the same gap, has (+1/0) at 3.46 eV. That study's energy at a charge of 0 isn't plain r²SCAN's, whose self-interaction tends to spread a carrier. The trapped electron's energy is taken from its orbital, as calculated in the same structure without that carrier.", "At a charge of +1, it has 1 O at 0.98 Å. At a charge of 0, with one unpaired electron and 78% of the atoms' spin on one W, it has 1 O at 0.98 Å.", "With self-interaction taken out, the study in r²SCAN traps an electron 0.86 eV from the conduction-band bottom, at a charge of 0. Methods can differ by half an eV or more on such a carrier, even on one structure."]}, "run_times": {"this_property": ["Our DFT code, HSE06 single point (10 atoms, 4×4×4 k-mesh): 11 s on 16 vCPUs (AMD EPYC).", "Our DFT code, r²SCAN single point with band energies (10 atoms, 5×5×5 k-mesh, bands at 4 k-points): 7 s on 4 vCPUs (Intel Xeon Platinum 8488C).", "Our DFT code, r²SCAN DFPT Γ-point phonons, permittivity and Born charges with their ground state (10 atoms, 4×4×4 k-mesh, further k-points of its own for the field's response): 27 s on 4 vCPUs (AMD EPYC).", "pydefect, finite-size charge corrections, 14 runs: 2 to 3 s each on 4 vCPUs (AMD EPYC), summing to 39 s.", "Its runs, timed or not, include those on the perfect crystal, and the semilocal search for the defect's structures."]}}